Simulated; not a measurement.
{"formula": "Sn2TeSe3", "space_group": "Pm", "property": "surface energy and band edges", "of": {"face": "(2 0 -1)", "terminations": ["Se, with Te at 0.63 Å beneath it as cut", "Sn, with Se at 0.51 Å, Se at 0.92 Å, Sn at 1.41 Å and Te at 1.72 Å beneath it as cut"]}, "method": {"name": "r²SCAN+rVV10 on a slab, with HSE06 for the band edges that are marked so", "program": "dft", "known_error": "In our tests on ten faces, ionisation energies were on average 0.4 eV off in HSE06 and 0.8 in r²SCAN, and up to 1.1 and 1.7 too low (MgO), and seven faces' affinities 0.3 and 0.4 eV off on average, and up to 0.9 and 1.2; the surface energy is untested."}, "notes": ["The band edges given are the crystal's own.", "The surface stress is rough: in our test on one face of a metal, it went from 0.8 to 1.9 N/m with the mesh and the thickness.", "Layers, chains or molecules can stay where the learned potential left them, with forces under the limit, so the outer atoms' moves are unsure.", "The slab's two sides differ, so its energy and stress are their means, and any pair of numbers is in the order of the terminations.", "The slab is bare and stoichiometric. A learned potential (PET-OMat) chose its cut and starting positions, from which r²SCAN+rVV10 relaxed it, with its middle held. A reconstruction may have been missed.", "The values leave out spin–orbit coupling."], "caution": "Some of these results are doubtful; see the notes after them.", "values": {"mean_surface_energy_J_per_m2": 0.43, "ionisation_energy_eV": [5.39, 5.26], "electron_affinity_eV": [5.28, 5.16], "ionisation_energy_hse06_eV": [5.72, 5.45], "electron_affinity_hse06_eV": [5.32, 5.06], "work_function_eV": [5.28, 5.15], "mean_tensile_surface_stress_averaged_over_directions_N_per_m": 0.4, "outer_atoms_move_out_from_slab_middle_A": [{"Se": 0.01}, {"Sn": 0.01}]}, "structure": {"cell": {"a": 6.366, "b": 3.909, "c": 6.744, "beta": 90.17}, "sites": [["Sn", "1a", 0, 0, 0], ["Sn", "1b", 0.0086, 0.5, 0.5063], ["Te", "1a", 0.7233, 0, 0.3393], ["Se", "1a", 0.2522, 0, 0.6741], ["Se", "1b", 0.2475, 0.5, 0.1677], ["Se", "1b", 0.7596, 0.5, 0.832]], "relaxed_in": "r²SCAN+rVV10", "starting_structure": "a calculated one from the Open Quantum Materials Database", "slab": {"atoms": 42, "thickness_A": 20.2, "surface_cell": {"a": 3.91, "b": 14.9, "gamma": 90.0}}}, "ground_state": {"method": "r²SCAN+rVV10", "program": "dft", "energy_above_hull_meV_per_atom": 31, "magnetic_order": "none"}, "notes_on_the_results": {"notes": ["Relaxing forms new Te–Se bonds of 2.64 Å.", "It moves Se atoms by up to 2.2 Å, so the values are of a face that has rearranged, and may no longer end as it was cut.", "The slab has no gap, because its faces have states of their own or charge passes between them. Moments or a larger reconstruction could open a gap and lower the energy.", "HSE06 was run on a mesh that is coarse for a slab with no gap, so its band edges are less sure.", "The cut breaks 5.2 Sn–Te (2.89 Å) and 3.4 Sn–Se (2.71 to 2.73 Å) bonds per nm², for the two new faces together.", "Another cut of this face gives 0.27 J/m², as the mean of its two sides.", "The remaining notes are on the crystal's structure and ground state.", "In r²SCAN+rVV10, a gap as narrow as this crystal's is often half the real one, or less."]}, "run_times": {"this_property": ["The learned potential PET-OMat, first guess at the structure, which DFT may not use (6 atoms): 13 s on 4 vCPUs (AMD EPYC).", "The learned potential PET-OMat, screening and relaxations of candidate slabs, 2 runs (at most 128 atoms): 1.9 min (1 face) and 2.2 min (13 faces) on 16 vCPUs.", "r²SCAN+rVV10 single point, 12 runs: from 16 s (6 atoms, 1,288 k-points) to 3.1 min (42 atoms, 56 k-points, cell with vacuum) on 16 vCPUs, summing to 15 min.", "r²SCAN+rVV10 single point, 2 runs (6 atoms): 30 s (240 k-points) and 33 s (192 k-points) on 4 vCPUs (Intel Xeon).", "r²SCAN+rVV10 relaxation in a fixed cell, 6 runs (cell with vacuum): from 41 s (30 atoms, 12 k-points, 7 steps) to 6.6 min (42 atoms, 30 k-points, 17 steps) on 16 vCPUs, summing to 14 min.", "r²SCAN+rVV10 single point with band energies, 2 runs (42 atoms, 56 k-points, bands at 21 k-points, cell with vacuum): 1.9 to 2.1 min each on 16 vCPUs (AMD EPYC).", "r²SCAN+rVV10 single point with band energies, 2 runs (6 atoms, bands at 1 k-point): 15 s (105 k-points) and 19 s (128 k-points) on 4 vCPUs (Intel Xeon).", "HSE06 single point with band energies (6 atoms, 105 k-points, bands at 5 k-points): 21 s on 16 vCPUs (AMD EPYC).", "HSE06 single point with band energies, 2 runs (6 atoms, 105 k-points): 41 s (bands at 13 k-points) and 44 s (bands at 14 k-points) on 16 vCPUs (AMD EPYC).", "HSE06 single point, 2 runs (30 atoms, 12 k-points, cell with vacuum): 2.9 to 4.0 min each on 16 vCPUs (AMD EPYC).", "Together these used 12 vCPU-hours.", "These runs were for 3 cuts of its faces together."]}}